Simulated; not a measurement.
{"formula": "C3H5N9", "space_group": "P-1", "property": "Bader charges", "method": {"name": "r²SCAN+rVV10, with Bader's analysis of the density", "program": "our DFT code", "known_error": "In our tests on over 100 crystals, our DFT code's and VASP's mean charges of an element differed by 0.01 e in the median, and by about 0.3 e at most, in perchlorates, where our DFT code's match a calculation with all the electrons."}, "notes": ["Sites are numbered by element in the order of the structure's list, and are given only where an element's atoms differ by 0.05 e or more.", "A Bader charge is not an oxidation state: in a salt it's usually smaller, and in an alloy it also counts how the atoms share the space.", "Our own script averages the atoms' charges, and gives any maximum of the density on a bond between two like atoms of a non-metal or metalloid to those atoms.", "The remaining notes are on the crystal's structure and ground state.", "In a crystal of molecules, the gap in r²SCAN+rVV10 was typically 35 to 45% narrower than by G₀W₀ in our tests."], "values": {"mean_charges_e": {"C": 1.05, "H": 0.37, "N": -0.56}, "charges_of_unlike_sites_e": {"C1": 1.09, "C2": 1.66, "C3": 0.4, "H1": 0.57, "H2": 0.51, "H3": 0.12, "H4": 0.14, "H5": 0.52, "N1": -0.89, "N2": -0.86, "N3": -0.14, "N4": -0.08, "N5": -0.07, "N6": -0.74, "N7": -0.73, "N8": -1.36, "N9": -0.14}, "mean_basin_volumes_Å3": {"C": 6.1, "H": 3.8, "N": 13.5}}, "structure": {"cell": {"a": 4.883, "b": 5.846, "c": 11.755, "alpha": 99.2, "beta": 88.46, "gamma": 104.51}, "sites": [["C", "2i", 0.0083, 0.1161, 0.1599], ["C", "2i", 0.176, 0.9598, 0.3848], ["C", "2i", 0.1888, 0.0065, 0.7568], ["H", "2i", 0.2431, 0.7107, 0.9298], ["H", "2i", 0.2112, 0.3185, 0.3966], ["H", "2i", 0.2751, 0.8757, 0.6996], ["H", "2i", 0.3666, 0.1393, 0.8015], ["H", "2i", 0.4503, 0.2292, 0.483], ["N", "2i", 0.0437, 0.1293, 0.6908], ["N", "2i", 0.0525, 0.75, 0.9135], ["N", "2i", 0.0807, 0.5767, 0.3547], ["N", "2i", 0.0979, 0.3723, 0.7084], ["N", "2i", 0.1823, 0.3377, 0.0305], ["N", "2i", 0.2559, 0.7737, 0.4136], ["N", "2i", 0.2786, 0.1177, 0.1497], ["N", "2i", 0.2894, 0.1895, 0.4233], ["N", "2i", 0.3783, 0.2565, 0.0694]], "relaxed_in": "r²SCAN+rVV10", "starting_structure": "a measured one from the Crystallography Open Database"}, "ground_state": {"method": "r²SCAN+rVV10", "program": "our DFT code", "energy_above_hull_meV_per_atom": 284, "magnetic_order": "none"}, "run_times": {"this_property": ["Our DFT code, r²SCAN+rVV10 single point with Bader charges (34 atoms, 144 k-points): 24 s on 16 vCPUs (AMD EPYC)."]}}